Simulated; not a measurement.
{"formula": "La2Pd6Si", "space_group": "Immm", "property": "relaxed structure and formation energy", "method": {"name": "r²SCAN", "program": "dft", "known_error": "On alloys and other crystals with few anions or none in our tests, it missed measured formation enthalpies by 0.05 eV per atom and volumes by 1.5% on average. Its competing phases and elements may have used any of our builds. Put on one zero, their energies agreed within 0.13 meV per atom in nine of ten, but about one magnetic run in fifty ended in another state."}, "notes": ["A learned potential took the relaxation's first steps, and DFT finished it. No distortion of lower symmetry was looked for, except any that an order of spins or orbitals brings, so the crystal may be unstable against one.", "The hull is built from a list of measured and predicted phases of these elements, in the same method. Most of those were relaxed by a learned potential and then loosely by DFT, which in a few left the potential's cell as it was.", "In our tests the cohesive energies of 22 transition metals missed by 0.4 eV per atom on average, and a compound carries its elements' errors in proportion.", "The states at the Fermi level are averaged over about 0.1 eV.", "A label such as Pd1 counts that element's sites, in the structure's order.", "The formation energy is relative to double hcp La, fcc Pd (ferromagnetic in r²SCAN, unlike the real metal; the moments lower that metal by about 10 meV per Pd atom) and diamond Si."], "caution": "Some of these results are doubtful; see the notes after them.", "structure": {"cell": {"a": 5.931, "b": 6.48, "c": 8.818}, "sites": [["La", "4i", 0, 0, 0.2389], ["Pd", "4j", 0.5, 0, 0.2718], ["Pd", "8n", 0.2398, 0.2825, 0], ["Si", "2b", 0, 0.5, 0.5]], "relaxed_in": "r²SCAN", "before_relaxation": {"source": "a calculated one from the Alexandria database", "space_group": "Immm", "cell": {"a": 5.941, "b": 6.538, "c": 8.887}, "sites": [["La", "4i", 0, 0, 0.2375], ["Pd", "4j", 0.5, 0, 0.2706], ["Pd", "8n", 0.2412, 0.2826, 0], ["Si", "2b", 0, 0.5, 0.5]]}}, "values": {"formation_energy_eV_per_atom": -0.883, "energy_above_hull_meV_per_atom": 15, "cohesive_energy_eV_per_atom": 5.01, "band_gap_eV": 0.0, "states_at_fermi_level_per_eV_per_atom": 0.24, "unenhanced_sommerfeld_coefficient_mJ_per_K2_per_mol_of_atoms": 0.57, "density_g_per_cm3": 9.25, "volume_Å3_per_atom": 18.83, "magnetic_order": "none", "dimensions_of_bonding": 3, "is_polar": false, "nearest_neighbours_Å": {"Pd–Si": 2.39, "La–Pd": 2.98}, "neighbours": {"La": "12 Pd at 2.98 to 3.24 Å", "Pd1": "1 Si at 2.40 Å, 4 Pd at 2.84 Å and 4 La (2 at 2.98 and 2 at 3.24 Å)", "Pd2": "1 Si at 2.39 Å, 5 Pd at 2.82 to 3.09 Å and 4 La (2 at 3.11 and 2 at 3.13 Å)", "Si": "6 Pd (4 at 2.39 and 2 at 2.40 Å) [octahedron, angles 80 to 100°]"}, "shortest_distances_of_other_pairs_Å": {"La–Si": 3.64}, "lowest_mixture_of_other_formulas": [{"formula": "La4Pd12Si", "space_group": "Im-3m", "share_of_atoms": 0.63, "formation_energy_eV_per_atom": -0.882, "structure_is_by_analogy": true}, {"formula": "LaPd3Si", "space_group": "P4mm", "share_of_atoms": 0.37, "formation_energy_eV_per_atom": -0.915, "structure_is_by_analogy": true}], "energy_above_that_mixture_meV_per_atom": 11}, "notes_on_the_results": {"notes": ["In a separate calculation of its elastic constants at 0 K, a strain lowered the structure's energy, so it came out mechanically unstable. These values are for it undistorted.", "The crystal lies 15 meV per atom above another structure of this formula, one built by analogy with a form of La₂Pd₆Be, in space group R-3m. That structure has a formation energy of −0.899 eV per atom and 18.7 Å³ per atom, and is listed with 9 atoms in its primitive cell. On its own mesh of k-points, that structure's gap is zero in r²SCAN.", "The relaxed crystal is itself among the listed phases, one from Alexandria.", "No lower state came from starting with parallel spins.", "It has no gap, as the valence and conduction bands overlap, by at least 0.61 eV."]}, "run_times": {"relaxation_and_ground_state": ["The learned potential PET-MAD, first guess at the structure, which DFT may not use (9 atoms): 15 s on 4 vCPUs (AMD EPYC).", "r²SCAN single point, 5 runs (9 atoms): from 8 s (192 k-points, spin-polarised, light settings) to 66 s (576 k-points) on 4 vCPUs, summing to 1.9 min.", "r²SCAN relaxation (9 atoms, 288 k-points, 6 steps): 33 s on 4 vCPUs (Intel Xeon 6975P-C).", "r²SCAN single point with band energies, 3 runs (9 atoms, 288 k-points): from 16 s (bands at 20 k-points) to 52 s (bands at 224 k-points) on 4 vCPUs (Intel Xeon), summing to 85 s.", "r²SCAN single point with band energies (9 atoms, 288 k-points, bands at 678 k-points): 4 s on one H100 GPU.", "Together these used 17 vCPU-minutes and 4 s of an H100."]}}